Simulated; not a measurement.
{"formula": "CsMnInF6", "space_group": "Imma", "property": "magnetic ground state among collinear orders", "method": {"name": "r²SCAN+U (U = 1.7 eV on Mn)", "program": "dft", "known_error": "On oxides and halides with a U in our tests, it told rightly whether a magnet has a net moment or is an antiferromagnet in 158 of 184, missed measured ordered moments by 0.3 μB on average, and gave an order to 10 of 11 that really have none. Its competing phases and elements may have used any of our builds. Put on one zero, their energies agreed within 0.13 meV per atom in nine of ten, but about one magnetic run in fifty ended in another state."}, "notes": ["The moments are spins alone, and a site's is that within a sphere whose radius is about 0.4 of its atom's shortest bond.", "In our tests on five chlorides and bromides, the gap in r²SCAN with a U was up to 1.5 eV too narrow. We have tested no fluoride, whose gap may be several eV too narrow."], "caution": "Some of these results are doubtful; see the notes after them.", "values": {"magnetic_order": "antiferromagnetic", "kind_of_order_is_decided_in_this_method": true, "net_moment_μB_per_formula_unit": 0.0, "site_moments_μB": {"Mn": [4.2, -4.2]}, "list_of_orders": [{"order": "the ground state's order (spins opposed in all of the Mn–Mn pairs at 3.81 Å and all at 6.77 Å)", "energy_meV_per_magnetic_atom": -9.1}, {"order": "spins opposed in all of the Mn–Mn pairs at 3.81 Å and half at 6.77 Å", "energy_meV_per_magnetic_atom": -8.8}, {"order": "spins opposed in all of the Mn–Mn pairs at 3.81 Å and none at 6.77 Å", "energy_meV_per_magnetic_atom": -8.5}, {"order": "spins opposed in half of the Mn–Mn pairs at 3.81 Å and half at 6.77 Å", "energy_meV_per_magnetic_atom": -4.6}, {"order": "parallel spins", "energy_meV_per_magnetic_atom": 0}]}, "structure": {"cell": {"a": 7.615, "b": 7.856, "c": 11.029}, "sites": [["Cs", "4e", 0, 0.25, 0.5964], ["Mn", "4c", 0.25, 0.25, 0.25], ["In", "4a", 0, 0, 0], ["F", "4e", 0, 0.25, 0.3197], ["F", "4e", 0, 0.25, 0.9302], ["F", "16j", 0.1982, 0.0539, 0.1209]], "relaxed_in": "r²SCAN+U (U = 1.7 eV on Mn)", "starting_structure": "a calculated one from the Alexandria database"}, "ground_state": {"method": "r²SCAN+U", "program": "dft", "energy_above_hull_meV_per_atom": 0}, "notes_on_the_results": {"notes": ["By their coarse meshes of k-points, the list's energies can be several meV off.", "Spins are opposed in all of the Mn–Mn pairs at 3.81 Å. The spins form alternating (101) layers, 3.1 Å apart.", "This is the lowest state found from seven collinear starts. The list's distances and energies, per Mn, are from rougher runs with fewer k-points, on the structure relaxed from parallel spins. With the full k-points, and relaxed only where that promised a gain, this state lies 9.1 meV per Mn below parallel spins. Relaxing this order promised next to no gain, so its structure is the one to which the parallel start relaxed. The list leaves out further states, from −0.6 up."]}}